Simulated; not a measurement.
{"formula": "NiV2O6", "space_group": "P-1", "property": "lattice thermal conductivity", "of": {"temperature_K": 600}, "method": {"name": "the phonons' Boltzmann equation with three-phonon, four-phonon and isotope scattering but none by spins, and wave-like tunnelling between branches, on forces from r²SCAN+U", "program": "The DFT code, phono3py 4.13 and FourPhonon 1.3, with our own scripts for the force constants", "known_error": "In our test of r²SCAN near 300 K on 44 crystals that are bonded in three dimensions, it lay typically 13% above single crystals' measured values and 50% above polycrystals', and one in ten was off by a factor of 2. None of those was a metal or a magnet, or held hydrogen."}, "notes": ["The conductivity is a mean over directions, for the perfect lattice as it is at 0 K, whether or not that survives to this temperature.", "The force constants were fitted to the forces in 142 randomly displaced supercells, with Born charges found by perturbation theory with PBEsol+U, on the crystal as relaxed in that, with a U of 6.2 eV on Ni and 2.4 eV on V.", "The forces are those of the ferromagnetic state that was calculated, at 0 K. Heat that the spins carry is left out, and so is their scattering of phonons. That scattering would lower the lattice's part, above all where the spins are disordered. In our test at 300 K, MnF₂, MnO and MnTe, and NiO and Fe₂O₃ with a U, came out at 0.7 to 1.4 times their measured conductivities, but Cr₂O₃ at 3.4 times.", "The strongest bonds set the cubic forces' share, which says little of a loosely held atom.", "The carriers' medians are weighted by the heat that each mode carries, and that of the free path needn't be the product of the other two. These medians follow whichever modes still carry the heat, so more scattering can raise them.", "Branches are counted from the lowest at each wavevector.", "The phonons' mesh has 225 wavevectors, and a listed mode's share of the heat is that of all its equivalent wavevectors together. The modes nearest Γ also stand for the longer waves that the mesh misses, so their shares, and those of the lowest frequencies, depend on the mesh.", "Tunnelling between branches is in the conductivity, and is left out of the shares of the heat and of the medians.", "The grains' walls are taken to scatter every phonon. The values by axis within one grain have the bulk crystal's tunnelling.", "An element's sites are numbered in the order in which the structure lists them.", "The heat capacity and the diffusivity too are the vibrations' alone.", "Wavevectors q are in the reciprocal axes of the conventional cell.", "The remaining notes are on the crystal's structure and ground state.", "In our tests on oxides of divalent Mn or Ni, the gap in r²SCAN with a U was mostly too narrow, by up to 1.8 eV.", "r²SCAN+U can choose the wrong magnetic order, or give one to a crystal that really has none."], "caution": "The crystal's structure or ground state is in some doubt; see the notes after the results.", "structure": {"cell": {"a": 4.793, "b": 7.143, "c": 8.793, "alpha": 102.14, "beta": 90.19, "gamma": 94.39}, "sites": [["Ni", "1a", 0, 0, 0], ["Ni", "2i", 0.0081, 0.0132, 0.6671], ["V", "2i", 0.1176, 0.5829, 0.7632], ["V", "2i", 0.4529, 0.7152, 0.107], ["V", "2i", 0.4546, 0.7146, 0.4688], ["O", "2i", 0.111, 0.8236, 0.8013], ["O", "2i", 0.1701, 0.8476, 0.1402], ["O", "2i", 0.1692, 0.8458, 0.4807], ["O", "2i", 0.2077, 0.5251, 0.2541], ["O", "2i", 0.2949, 0.5238, 0.5852], ["O", "2i", 0.2948, 0.526, 0.9225], ["O", "2i", 0.3442, 0.1662, 0.3913], ["O", "2i", 0.3457, 0.1649, 0.9913], ["O", "2i", 0.3654, 0.2114, 0.7001]], "relaxed_in": "r²SCAN+U (U = 2.4 eV on Ni and 1 eV on V)", "starting_structure": "a measured one from the Crystallography Open Database"}, "values": {"conductivity_W_per_m_K": 3.2, "conductivity_by_axis_W_per_m_K": {"a": 3.3, "b": 3.0, "c": 3.4}, "principal_conductivities_W_per_m_K": [2.6, 3.4, 3.6], "isotopically_pure_conductivity_W_per_m_K": 3.2, "conductivity_in_100_nm_grains_W_per_m_K": 2.8, "conductivity_by_axis_within_one_100_nm_grain_W_per_m_K": {"a": 2.9, "b": 2.6, "c": 2.9}, "frequency_below_which_heat_is_carried_in_100_nm_grains_cm-1": {"50%": 83, "90%": 298}, "percent_of_heat_by_the_lowest_three_branches_in_100_nm_grains": 66, "lattice_thermal_diffusivity_mm2_per_s": 0.93, "isochoric_heat_capacity_MJ_per_m3_K": 3.45, "heat_carriers": {"median_free_path_nm": 13, "median_speed_km_per_s": 3.6, "median_lifetime_ps": 3.1, "percent_of_heat_capacity_that_carries_half_the_heat": 0.64}, "frequency_below_which_heat_is_carried_cm-1": {"50%": 73, "90%": 247}, "percent_of_heat_by_frequency_cm-1": {"0 to 50": 22, "50 to 100": 45, "100 to 150": 14, "150 to 200": 5, "200 to 250": 3, "250 to 300": 2, "300 to 350": 2, "350 to 400": 1, "400 to 450": 1, "450 to 500": 0, "over 500": 5}, "percent_of_heat_by_branch": {"1": 23, "2": 29, "3": 20, "4": 3, "5": 3, "6": 2, "7 to 81": 20}, "modes_that_carry_the_most_heat": [{"branch": 2, "at": "q = (0, 0, 1/5)", "equivalent_wavevectors": 2, "frequency_cm-1": 34, "speed_km_per_s": 4.5, "lifetime_ps": 19, "percent_of_heat": 3.2}, {"branch": 3, "at": "q = (0, 0, 1/5)", "equivalent_wavevectors": 2, "frequency_cm-1": 50, "speed_km_per_s": 6.3, "lifetime_ps": 8.7, "percent_of_heat": 3.0}, {"branch": 3, "at": "q = (0, 1/5, 0)", "equivalent_wavevectors": 2, "frequency_cm-1": 64, "speed_km_per_s": 6.5, "lifetime_ps": 6.1, "percent_of_heat": 2.9}, {"branch": 1, "at": "q = (1/9, −1/5, 0)", "equivalent_wavevectors": 2, "frequency_cm-1": 43, "speed_km_per_s": 3.7, "lifetime_ps": 23, "percent_of_heat": 2.8}, {"branch": 3, "at": "q = (1/9, 0, 0)", "equivalent_wavevectors": 2, "frequency_cm-1": 51, "speed_km_per_s": 6.4, "lifetime_ps": 7.2, "percent_of_heat": 2.6}, {"branch": 2, "at": "q = (1/9, 0, 0)", "equivalent_wavevectors": 2, "frequency_cm-1": 30, "speed_km_per_s": 4.0, "lifetime_ps": 14, "percent_of_heat": 2.0}, {"branch": 2, "at": "q = (0, 1/5, 0)", "equivalent_wavevectors": 2, "frequency_cm-1": 37, "speed_km_per_s": 3.9, "lifetime_ps": 9.9, "percent_of_heat": 1.7}, {"branch": 2, "at": "q = (0, 1/5, −1/5)", "equivalent_wavevectors": 2, "frequency_cm-1": 42, "speed_km_per_s": 3.8, "lifetime_ps": 12, "percent_of_heat": 1.7}], "heat_capacity_weighted_anharmonic_linewidth_percent_of_frequency": 3.7, "cubic_forces_at_classical_thermal_displacements_percent_of_harmonic": 21, "four_phonon_percent_of_heat_carrying_phonons_scattering": 11, "tunnelling_percent_of_conductivity": 25}, "ground_state": {"method": "r²SCAN+U", "program": "dft", "energy_above_hull_meV_per_atom": 0, "magnetic_order": "ferromagnetic", "kind_of_order_is_decided_in_this_method": false}, "notes_on_the_results": {"notes": ["The direction of the lowest principal value lies 34° from the normal to a and c.", "The conductivity would be 10% higher without four-phonon scattering, and unchanged in the relaxation-time approximation.", "Our own correction for the longest sound waves, which phono3py's mesh samples poorly, gives 12% of the conductivity.", "Tunnelling isn't calculated again for the mean values without four-phonon scattering, with one isotope of each element and in grains, but is held at 0.80 W/(m K).", "By the fitted force constants, the lowest optical mode at Γ is 110 cm⁻¹, with 36% of its kinetic energy on V (19% on V2 and 15% on V3), 35% on Ni (22% on Ni1 and 13% on Ni2) and 29% on O; and the lowest mode of the waves that double the cell, at q = (0, 0, 1/2), is 65 cm⁻¹, with 37% of its kinetic energy on V (25% on V3 and 12% on V1), 36% on O and 27% on Ni (27% on Ni2).", "A separate calculation of its harmonic spectrum, by frozen waves, found no imaginary mode at its own wavevectors.", "The remaining notes are on the crystal's structure and ground state.", "The magnetic order is undecided, since the lowest states are too close to rank with confidence.", "The gap depends on the order: in r²SCAN+U and on the same k-points, another state, with opposed spins and no net moment, has a gap that is 0.09 eV wider."]}, "run_times": {"this_property": ["Drawing of randomly displaced supercells: 6 s on 4 vCPUs (AMD EPYC).", "r²SCAN+U single point, 93 runs (spin-polarised): from 16 s (81 atoms, 4 k-points) to 5.2 min (135 atoms, 6 k-points) on 16 vCPUs, summing to 83 min.", "r²SCAN+U single point, 48 runs (spin-polarised): from 41 s (81 atoms, 4 k-points) to 10 min (108 atoms, 6 k-points) on 4 vCPUs, summing to 2.2 h.", "r²SCAN+U single point, 5 runs (spin-polarised): from 4 s (81 atoms, 2×2×2 k-mesh) to 5 s (135 atoms, 6 k-points) on one H100 GPU, summing to 25 s.", "PBEsol+U single point (27 atoms, 36 k-points, spin-polarised): 8 s on 16 vCPUs (AMD EPYC).", "PBEsol+U single point (27 atoms, 160 k-points, spin-polarised): 76 s on 4 vCPUs (Intel Xeon 6975P-C).", "PBEsol+U relaxation (27 atoms, 36 k-points, spin-polarised, 6 steps): 53 s on 4 vCPUs (Intel Xeon 6975P-C).", "PBEsol+U single point with band energies (27 atoms, 160 k-points, bands at 130 k-points, spin-polarised): 3.2 min on 4 vCPUs (Intel Xeon Platinum 8488C).", "PBEsol+U single point with band energies, 2 runs (27 atoms, 160 k-points, spin-polarised): 42 s (bands at 51 k-points) and 54 s (bands at 30 k-points) on 16 vCPUs.", "PBEsol+U DFPT permittivity and Born charges with their ground state (27 atoms, 60 k-points, 160-point k-mesh for the field's response in a reduced basis, spin-polarised): 6.7 min on 32 vCPUs (AMD EPYC).", "phono3py and FourPhonon, phonon Boltzmann transport with three-phonon scattering and randomly sampled four-phonon processes, after a fit of force constants to given forces (27 atoms, 225 three-phonon q-points): 26 min on 16 vCPUs (AMD EPYC).", "Together these used 42 vCPU-hours and 25 s of an H100."]}}